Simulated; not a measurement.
{"series": "3 layers of InSe", "what_changes": "the stacking", "about": "These values are gathered from the members' own records, and the series may have further members that aren't given here. A pair of members is compared in the methods that have both. The methods disagree on it if two put it in opposite orders, each by more than any stated margin, and it's otherwise too close to tell if one is within that margin. Signs are counted likewise. A percentage is null where the mean size is within the margin. Agreement between methods doesn't show that they're right.", "quantities": [{"quantity": "the potential's step, in mV", "methods_and_checks": ["Plane-wave PAW DFT in VASP, for free-standing layers with static nuclei, each in its method's own structure. Any values in HSE06 or the RPA are instead single points on the r²SCAN+rVV10 structures. Each layer's type of structure is assumed, and it may never have been made in that form. A stacking's letters are its planes' sites from the bottom, with capitals for the anions and a space between layers. A step is the electrostatic potential in the vacuum above less that below. r²SCAN+rVV10's steps are 10% off measured ones in bilayers and 20% in thicker stacks, for BN and dichalcogenides. It puts MoS₂'s above those of WS₂, MoSe₂ and WSe₂, where the one study of all four puts it lowest. Binding energies and gaps weren't checked against measurements. "], "members": [{"member": "AbbA BaaB AbbA", "r²SCAN+rVV10": 0.0, "LDA": 0.0, "HSE06-D3(BJ)": 0.0}, {"member": "AbbA BccB AbbA", "r²SCAN+rVV10": 0.0, "LDA": 0.0, "HSE06-D3(BJ)": 0.0}, {"member": "AbbA BccB CaaC", "note": "Its own record lists a doubt.", "r²SCAN+rVV10": -1.3, "LDA": -25.0}, {"member": "AbbA BccB CbbC", "r²SCAN+rVV10": -1.4, "LDA": -14.4, "HSE06-D3(BJ)": 0.0}, {"member": "AbbA CaaC AbbA", "r²SCAN+rVV10": 0.0, "LDA": 0.0, "HSE06-D3(BJ)": 0.0}, {"member": "AbbA CaaC AccA", "note": "Its own record lists a doubt.", "r²SCAN+rVV10": -0.1, "LDA": 11.1}], "agreement": {"margin": 2.0, "all methods": {"on_each_member's_sign": {"agree": 0, "disagree": 0, "too_close_to_tell": 6}, "on_each_pair's_order": {"agree": 0, "disagree": 0, "too_close_to_tell": 15}}, "LDA against r²SCAN+rVV10": {"on_each_member's_sign": {"agree": 0, "disagree": 0, "too_close_to_tell": 6}, "on_each_pair's_order": {"agree": 0, "disagree": 0, "too_close_to_tell": 15}, "mean_difference": -4.25, "mean_absolute_difference_as_percent_of_the_mean_size": null, "mean_absolute_difference_in_changes_between_members_as_percent_of_their_mean_size": null}, "HSE06-D3(BJ) against r²SCAN+rVV10": {"on_each_member's_sign": {"agree": 0, "disagree": 0, "too_close_to_tell": 4}, "on_each_pair's_order": {"agree": 0, "disagree": 0, "too_close_to_tell": 6}, "mean_difference": 0.35, "mean_absolute_difference_as_percent_of_the_mean_size": null, "mean_absolute_difference_in_changes_between_members_as_percent_of_their_mean_size": null}}}, {"quantity": "the binding energy per interface, in meV/Å²"}, {"quantity": "the gap, in eV", "methods_and_checks": ["Plane-wave PAW DFT in VASP, for free-standing layers with static nuclei, each in its method's own structure. Any values in HSE06 or the RPA are instead single points on the r²SCAN+rVV10 structures. Each layer's type of structure is assumed, and it may never have been made in that form. A stacking's letters are its planes' sites from the bottom, with capitals for the anions and a space between layers. A step is the electrostatic potential in the vacuum above less that below. r²SCAN+rVV10's steps are 10% off measured ones in bilayers and 20% in thicker stacks, for BN and dichalcogenides. It puts MoS₂'s above those of WS₂, MoSe₂ and WSe₂, where the one study of all four puts it lowest. Binding energies and gaps weren't checked against measurements. "], "members": [{"member": "AbbA BaaB AbbA", "r²SCAN+rVV10": 1.324, "LDA": 0.857, "HSE06": 1.659}, {"member": "AbbA BccB AbbA", "r²SCAN+rVV10": 1.293, "LDA": 0.801, "HSE06": 1.63}, {"member": "AbbA BccB CaaC", "note": "Its own record lists a doubt.", "r²SCAN+rVV10": 1.297, "LDA": 0.808, "HSE06": 1.633}, {"member": "AbbA BccB CbbC", "r²SCAN+rVV10": 1.308, "LDA": 0.827, "HSE06": 1.643}, {"member": "AbbA CaaC AbbA", "r²SCAN+rVV10": 1.297, "LDA": 0.815, "HSE06": 1.632}, {"member": "AbbA CaaC AccA", "note": "Its own record lists a doubt.", "r²SCAN+rVV10": 1.31, "LDA": 0.833, "HSE06": 1.645}], "agreement": {"margin": 0.01, "all methods": {"on_each_member's_sign": {"agree": 6, "disagree": 0}, "on_each_pair's_order": {"agree": 9, "disagree": 0, "too_close_to_tell": 6}}, "LDA against r²SCAN+rVV10": {"on_each_member's_sign": {"agree": 6, "disagree": 0}, "on_each_pair's_order": {"agree": 11, "disagree": 0, "too_close_to_tell": 4}, "mean_difference": -0.481, "mean_absolute_difference_as_percent_of_the_mean_size": 36.9, "mean_absolute_difference_in_changes_between_members_as_percent_of_their_mean_size": 79.0}, "HSE06 against r²SCAN+rVV10": {"on_each_member's_sign": {"agree": 6, "disagree": 0}, "on_each_pair's_order": {"agree": 10, "disagree": 0, "too_close_to_tell": 5}, "mean_difference": 0.335, "mean_absolute_difference_as_percent_of_the_mean_size": 25.7, "mean_absolute_difference_in_changes_between_members_as_percent_of_their_mean_size": 6.3}}}]}